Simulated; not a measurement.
{"formula": "MgSn(CO3)2", "space_group": "R-3", "property": "band gap", "method": {"name": "HSE06, without phonons or spin–orbit coupling, but for the values that name the coupling", "program": "dft", "known_error": "In our tests on crystals other than halides to which it gave 4 to 6 eV, HSE06 missed 14 measured band gaps by 0.4 eV on average, nearly always too narrow, and 28 edges of absorption by as much, either way."}, "notes": ["HSE06's band edges were sought on its k-mesh, at points where the ground state's bands lie at or near their edges, and where its own levels pointed to a narrower gap. So a place that symmetry doesn't fix is usually taken from those bands, and is only rough.", "The change that spin–orbit coupling makes to the gap is from HSE06 made self-consistent with it.", "Coordinates of k are in the reciprocal axes of the conventional cell."], "structure": {"cell": {"a": 4.903, "c": 16.439}, "sites": [["Mg", "3a", 0, 0, 0], ["Sn", "3b", 0, 0, 0.5], ["C", "6c", 0, 0, 0.2607], ["O", "18f", 0.0484, 0.4358, 0.4074]], "relaxed_in": "r²SCAN", "starting_structure": "a calculated one, made by putting other elements into a structure from the Materials Project or the Crystallography Open Database and relaxing it with the learned potential PET-OMat"}, "values": {"band_gap_eV": 4.92, "gap_type": "indirect", "valence_top_at": "near k = (0.24, 0.2, 1.15)", "conduction_bottom_at": "zone-boundary point k = (0.5, 0, 0.5)", "least_direct_gap_eV": 5.05, "least_direct_gap_at": "zone-boundary point k = (0, 0.5, 1)", "band_gap_with_spin_orbit_eV": 4.87, "least_direct_gap_with_spin_orbit_eV": 4.99}, "ground_state": {"method": "r²SCAN", "program": "dft", "energy_above_hull_meV_per_atom": 101, "band_gap_eV": 4.09, "band_gap_with_spin_orbit_eV": 4.04, "magnetic_order": "none"}, "run_times": {"this_property": ["HSE06 single point with band energies, 2 runs (10 atoms): 8 s (36 k-points, bands at 2 k-points) and 13 s (4×4×4 k-mesh, bands at 3 k-points) on 16 vCPUs (AMD EPYC).", "HSE06+SOC single point with band energies (10 atoms, 36 k-points, bands at 2 k-points): 40 s on 16 vCPUs (AMD EPYC).", "Together these used 16 vCPU-minutes."]}}